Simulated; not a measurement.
{"formula": "ScAl3N4", "space_group": "Cm", "property": "Pockels effect", "method": {"name": "r²SCAN perturbation theory for χ⁽²⁾, the Raman tensors, the Born charges and the vibrations at Γ, in a clamped cell at 0 K and at low optical frequency", "program": "The DFT code for χ⁽²⁾, the Raman tensors and the refractive indices for the vibrations, the Born charges and the clamped permittivity for the crystal's structure, with our own scripts for combining those by Veithen, Gonze and Ghosez's formula", "known_error": "In our tests on ten bulk crystals with gaps over 1.5 eV in r²SCAN, a main entry was typically 16% from the measured one and 0.6 to 1.3 times it, but three or four times off against films of AlN and GaN, and other entries were rougher."}, "notes": ["r is in Voigt's notation, with x along a, y along b and z normal to both. Symmetry gives the entries that aren't listed, and all change sign in the inverted crystal.", "Each largest value is over all polarisations of the light and directions of the field. The field's sense, which isn't given, is the one that makes r positive, and its parts' signs follow that.", "A field E changes the refractive index n by −n³rE/2.", "The electrons' and the ions' parts are given for the six largest entries only.", "The remaining notes are on the crystal's structure and ground state.", "The gap in r²SCAN is typically 20 to 30% too narrow, by our tests."], "structure": {"cell": {"a": 11.564, "b": 3.205, "c": 5.596, "beta": 118.94}, "sites": [["Sc", "2a", 0, 0, 0], ["Al", "2a", 0.2402, 0, 0.8994], ["Al", "2a", 0.4946, 0, 0.4882], ["Al", "2a", 0.7479, 0, 0.4151], ["N", "2a", 0.052, 0, 0.6956], ["N", "2a", 0.3007, 0, 0.2941], ["N", "2a", 0.5628, 0, 0.2479], ["N", "2a", 0.7946, 0, 0.7943]], "relaxed_in": "r²SCAN", "starting_structure": "an ordered model of a disordered alloy, made by putting other elements into a structure from the Materials Project or the Crystallography Open Database and relaxing it with the learned potential PET-OMat"}, "values": {"largest_r_pm_per_V": 2.08, "largest_n3r_pm_per_V": 22.1, "largest_n3r_over_the_permittivity_along_the_field_pm_per_V": 2.37, "of_the_largest_r": {"light_polarised": "at θ = 60° from z and φ = 85° from x", "field": "at θ = 47° from z and φ = 88° from x", "electrons_part_pm_per_V": 1.59, "ions_part_pm_per_V": 0.49, "clamped_permittivity_along_the_field": 9.4, "vibrations_that_give_most": [{"frequency_cm-1": 635, "part_pm_per_V": 0.46, "kinetic_energy": "79% on N and 17% on Sc"}, {"frequency_cm-1": 643, "part_pm_per_V": 0.17, "kinetic_energy": "78% on N and 18% on Al"}]}, "r_pm_per_V": {"r23": -1.97, "r42": -1.81, "r53": -1.03, "r31": -0.96, "r11": -0.88, "r33": 0.49, "r13": 0.31, "r51": 0.29, "r62": 0.26, "r21": 0.21}, "electrons_parts_pm_per_V": {"r23": -1.36, "r42": -1.34, "r53": -0.53, "r31": -0.54, "r11": -0.3, "r33": -0.02}, "ions_parts_pm_per_V": {"r23": -0.61, "r42": -0.46, "r53": -0.5, "r31": -0.41, "r11": -0.58, "r33": 0.52}, "refractive_indices_for_light_polarised": {"at θ = 47° from z and φ = 180° from x": 2.178, "along b": 2.192, "at θ = 43° from z and φ = 0° from x": 2.23}}, "ground_state": {"method": "r²SCAN", "program": "dft", "energy_above_hull_meV_per_atom": 157, "magnetic_order": "none"}, "notes_on_the_results": {"notes": ["The electrons' response keeps r²SCAN's own gap, which is about 4.4 eV on its k-mesh, though a mesh can miss the band edges. The cell is clamped, as above its acoustic resonances, so the part that a piezoelectric strain adds is left out.", "The product n³r is largest for about the same light and field as r.", "The ratio of n³r to the clamped permittivity along the field is largest for about the same light and field as n³r.", "The structure was relaxed with older ones. The vibrations and the Born charges have the older ones too."]}, "run_times": {"this_property": ["r²SCAN DFPT Γ-point phonons, permittivity and Born charges with their ground state (8 atoms, 96 k-points, further k-points of its own for the field's response): 12 s on 16 vCPUs (AMD EPYC).", "r²SCAN DFPT Raman tensors and χ⁽²⁾ with their ground state (8 atoms, 75 k-points, further k-points of its own for the field's response): 86 s on 16 vCPUs (Intel Xeon).", "Together these used 26 vCPU-minutes."]}}